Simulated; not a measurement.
{"formula": "BaGeO2S", "space_group": "Cmcm", "property": "relaxed structure and formation energy", "method": {"name": "r²SCAN", "program": "dft", "known_error": "On oxides and halides in our tests, it missed measured formation enthalpies by 0.07 eV per atom and volumes by 1% on average. Its competing phases and elements may have used any of our builds. Put on one zero, their energies agreed within 0.13 meV per atom in nine of ten, but about one magnetic run in fifty ended in another state."}, "notes": ["A learned potential took the relaxation's first steps, and DFT finished it. No distortion of lower symmetry was looked for, except any that an order of spins or orbitals brings, so the crystal may be unstable against one.", "The hull is built from a list of measured and predicted phases of these elements, in the same method. Most of those were relaxed by a learned potential and then loosely by DFT, which in a few left the potential's cell as it was.", "Our list of phases has no other structure of this formula, so none was compared.", "The gap in r²SCAN is typically 20 to 30% too narrow, by our tests."], "values": {"formation_energy_eV_per_atom": -2.059, "energy_above_hull_meV_per_atom": 74, "cohesive_energy_eV_per_atom": 4.97, "band_gap_eV": 3.4, "gap_is_direct": true, "least_direct_gap_eV": 3.4, "density_g_per_cm3": 4.51, "volume_Å3_per_atom": 20.19, "magnetic_order": "none", "dimensions_of_bonding": 3, "is_polar": false, "nearest_neighbours_Å": {"Ge–O": 1.87, "Ge–S": 2.22, "Ba–O": 2.85}, "neighbours": {"Ba": "4 O at 2.85 Å and 4 S (2 at 3.18 and 2 at 3.25 Å)", "Ge": "4 O at 1.87 Å and 1 S at 2.22 Å [GeO₄S square pyramid]", "O": "2 Ge at 1.87 Å (97° apart) and 2 Ba at 2.85 Å", "S": "1 Ge at 2.22 Å and 4 Ba (2 at 3.18 and 2 at 3.25 Å)"}, "shortest_distances_of_other_pairs_Å": {"Ge–Ge": 2.8, "Ba–Ge": 3.35}, "lowest_mixture_of_other_formulas": [{"formula": "BaGeO3", "space_group": "C2/c", "share_of_atoms": 0.417, "formation_energy_eV_per_atom": -2.502, "structure_is_from": "OQMD"}, {"formula": "Ba2GeS4", "space_group": "P2_1/m", "share_of_atoms": 0.35, "formation_energy_eV_per_atom": -1.717, "structure_is_by_analogy": true}, {"formula": "BaGe4O9", "space_group": "P321", "share_of_atoms": 0.233, "formation_energy_eV_per_atom": -2.097, "structure_is_from": "the Materials Project"}], "energy_above_that_mixture_meV_per_atom": 74}, "structure": {"cell": {"a": 6.203, "b": 12.258, "c": 5.311}, "sites": [["Ba", "4c", 0, 0.1393, 0.25], ["Ge", "4c", 0, 0.5364, 0.25], ["O", "8e", 0.3003, 0, 0], ["S", "4c", 0, 0.7179, 0.25]], "relaxed_in": "r²SCAN", "before_relaxation": {"source": "a calculated one from the Alexandria database", "space_group": "Cmcm", "cell": {"a": 6.255, "b": 12.395, "c": 5.378}, "sites": [["Ba", "4c", 0, 0.1414, 0.25], ["Ge", "4c", 0, 0.5364, 0.25], ["O", "8e", 0.2987, 0, 0], ["S", "4c", 0, 0.7176, 0.25]]}}, "notes_on_the_results": {"notes": ["Through its 4 O and 4 S, Ba shares faces with 2 Ge, edges with 6 Ba, and corners with 4 Ba and 6 Ge. Through its 4 O and 1 S, Ge shares faces with 2 Ba, edges with 2 Ge, and corners with 6 Ba.", "The formation energy is relative to bcc Ba, diamond Ge, O₂ molecules and orthorhombic S₈.", "The Ba₂GeS₄ in the mixture lies 19 meV per atom below a measured form, which is in space group Pnma (COD 1538526).", "No moments survive from a start with parallel spins.", "The band gap is direct, at Γ."]}, "run_times": {"relaxation_and_ground_state": ["The learned potential PET-MAD, first guess at the structure, which DFT may not use (10 atoms): 12 s on 4 vCPUs (Intel Xeon).", "r²SCAN single point, 2 runs (10 atoms): 13 s (200 k-points) and 14 s (48 k-points, spin-polarised) on 4 vCPUs (AMD EPYC).", "r²SCAN relaxation (10 atoms, 48 k-points, 5 steps): 14 s on 4 vCPUs (AMD EPYC).", "r²SCAN single point with band energies, 2 runs (10 atoms, 48 k-points): 11 s (bands at 9 k-points) and 18 s (bands at 58 k-points) on 4 vCPUs (AMD EPYC).", "Together these used 5.5 vCPU-minutes."]}}